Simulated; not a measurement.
{"formula": "ZnH4C4O4", "space_group": "C2/c", "property": "Seebeck coefficient against doping and temperature", "of": {"carriers": "holes"}, "method": {"name": "Boltzmann equation at a constant relaxation time, on HSE06's bands with spin–orbit coupling, as our own script fitted them to its levels and r²SCAN's", "program": "The DFT code and BoltzTraP2 26.3.1", "known_error": "In our only tests with gaps over 1 eV in r²SCAN, on three oxides and TiCoSb, whose gaps reach 2.2 eV, it fell short of all 14 measured coefficients, typically by a third."}, "notes": ["BoltzTraP2 interpolated the bands from 175 k-points that symmetry leaves distinct, and misses further points near the edges by about 3 meV.", "Each mass is that of one parabolic band with as many holes and the same conductivity or Seebeck coefficient.", "The values without an axis are for grains of all orientations side by side. In so low a symmetry the axes are the conductivity's principal ones, which are found anew at each doping and temperature.", "While one sign of carrier conducts, the coefficient depends on how the relaxation time changes with energy, and not on its length. The second set of values has scattering in proportion to the density of states, which in doped crystals missed measurements by more, nearly always falling short, and sometimes had the wrong sign.", "Doping only moves the Fermi level in the static crystal's bands, which is crude at 10²¹ per cm³. Phonon drag and polarons are left out, and whether the crystal can be so doped or so heated isn't calculated.", "The remaining notes are on the crystal's structure and ground state.", "The gap in r²SCAN is typically 20 to 30% too narrow, by our tests."], "caution": "Some of these results are doubtful; see the notes after them.", "structure": {"cell": {"a": 7.09, "b": 6.622, "c": 11.725, "beta": 102.52}, "sites": [["Zn", "4e", 0, 0.0177, 0.25], ["H", "8f", 0.1194, 0.3564, 0.5914], ["H", "8f", 0.2145, 0.4969, 0.4932], ["C", "8f", 0.0985, 0.4966, 0.5412], ["C", "8f", 0.1338, 0.3322, 0.1278], ["O", "8f", 0.0071, 0.1955, 0.1185], ["O", "8f", 0.2133, 0.1728, 0.7929]], "relaxed_in": "r²SCAN", "starting_structure": "a measured one from the Crystallography Open Database"}, "values": {"net_doping_per_cm3": [1e+18, 1e+19, 1e+20, 1e+21], "seebeck_coefficient_microvolt_per_K": {"300 K": [837, 638, 440, 244], "600 K": [887, 689, 490, 291], "900 K": [913, 715, 516, 317]}, "seebeck_coefficient_with_scattering_by_density_of_states_microvolt_per_K": {"300 K": [811, 613, 416, 232], "600 K": [894, 696, 498, 301], "900 K": [935, 737, 539, 341]}, "seebeck_coefficient_by_axis_microvolt_per_K": {"best conducting": {"300 K": [837, 639, 441, 247], "600 K": [882, 684, 485, 286], "900 K": [909, 711, 512, 314]}, "second": {"300 K": [826, 627, 429, 230], "600 K": [878, 680, 481, 282], "900 K": [908, 710, 512, 313]}, "third": {"300 K": [853, 655, 457, 260], "600 K": [907, 709, 510, 311], "900 K": [924, 726, 528, 328]}}, "conductivity_over_relaxation_time_1e18_per_ohm_m_s": {"300 K": [0.0016, 0.016, 0.16, 1.5], "600 K": [0.0013, 0.013, 0.13, 1.3], "900 K": [0.0012, 0.012, 0.12, 1.2]}, "conductivity_over_relaxation_time_by_axis_1e18_per_ohm_m_s": {"best conducting": {"300 K": [0.0023, 0.023, 0.23, 2.2], "600 K": [0.0019, 0.019, 0.19, 1.9], "900 K": [0.0017, 0.017, 0.17, 1.7]}, "second": {"300 K": [0.0015, 0.015, 0.14, 1.4], "600 K": [0.0011, 0.011, 0.11, 1.1], "900 K": [0.00099, 0.0099, 0.099, 0.98]}, "third": {"300 K": [0.00098, 0.0098, 0.097, 0.95], "600 K": [0.00097, 0.0097, 0.097, 0.96], "900 K": [0.00095, 0.0095, 0.095, 0.95]}}, "fermi_level_below_the_valence_band_top_eV": {"300 K": [-0.19, -0.13, -0.07, -0.01], "600 K": [-0.43, -0.31, -0.19, -0.07], "900 K": [-0.68, -0.51, -0.33, -0.14]}, "conductivity_mass_in_electron_masses": {"300 K": [18, 18, 18, 18], "600 K": [21, 21, 21, 21], "900 K": [23, 23, 23, 23]}, "seebeck_mass_in_electron_masses": {"300 K": [14, 14, 14, 14], "600 K": [11, 11, 10, 10], "900 K": [8.6, 8.6, 8.6, 8.4]}, "highest_power_factor_over_relaxation_time_1e10_W_per_m_K2_s": {"300 K": 9.1, "600 K": 11, "900 K": 12}, "doping_at_that_power_factor_per_cm3": {"300 K": 1e+21, "600 K": 1e+21, "900 K": 1e+21}, "seebeck_coefficient_at_that_power_factor_microvolt_per_K": {"300 K": 244, "600 K": 291, "900 K": 317}, "gap_of_these_bands_eV": 6.9}, "ground_state": {"method": "r²SCAN", "program": "dft", "energy_above_hull_meV_per_atom": 104, "magnetic_order": "none"}, "notes_on_the_results": {"notes": ["The holes are so heavy that they may hop rather than move in bands, which the calculation assumes.", "The bands are r²SCAN's, corrected by a fit to HSE06's own levels at 49 k-points. Near the edges the fit misses a point that is left out of it by about 11 meV, on average.", "The bands have a gap of 6.90 eV, against a gap of 5.50 eV in r²SCAN with spin–orbit coupling.", "Within 0.3 eV of their top, the valence bands have maxima at the zone-boundary point k = (1, 0, 0) (one valley), at the zone-boundary point k = (1, 0, −0.5) (one valley, 0.02 eV lower), at the zone-boundary point k = (1, 0, 0) (one valley, 0.15 eV lower), at the zone-boundary point k = (1, 0, −0.5) (one valley, 0.16 eV lower) and further off at other points. Here k is in the reciprocal axes of the conventional cell. Near the valence band's top the fit misses one of HSE06's own levels by 27 meV, so a valley there may be only the fit's, and the holes' masses and coefficients may be well off. Valleys with a barrier of under 15 meV between them count as one.", "The highest power factor is sought among the dopings of 10¹⁷ to 10²¹ per cm³ that give the coefficient the carriers' own sign, and leave the Fermi level within 0.5 eV of the gap. At 300, 600 and 900 K it is still rising at one of those limits."]}, "run_times": {"this_property": ["r²SCAN+SOC single point with band energies, 5 runs (26 atoms, 48 k-points): from 12 s (bands at 7 k-points) to 33 s (bands at 85 k-points) on 16 vCPUs (AMD EPYC), summing to 1.9 min.", "Gaussian-process model of a hybrid's correction to the bands, 4 runs: 2 to 3 s each on 4 vCPUs (Intel Xeon), summing to 9 s.", "HSE06+SOC single point with band energies, 3 runs (26 atoms, 16 k-points, light settings): from 90 s (bands at 12 k-points) to 2.1 min (bands at 18 k-points) on 16 vCPUs (AMD EPYC), summing to 5.3 min.", "BoltzTraP2, band interpolation and Boltzmann transport (26 atoms, 17 bands, 175 irreducible k-points): 5 s on 4 vCPUs (Intel Xeon).", "BoltzTraP2, band interpolation and search for valleys (26 atoms, 17 bands, 175 irreducible k-points): 3 s on 4 vCPUs (AMD EPYC).", "Together these used 1.9 vCPU-hours."]}}